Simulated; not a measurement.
{"film": "amorphous In–Ga–Zn oxide (In:Ga:Zn = 1:3:2)", "defect": "an oxygen vacancy", "method": "Plane-wave PAW DFT in VASP 6.6.1, with the potentials In_d, Ga_d_GW, Zn, O and H, at 450 eV, in a periodic amorphous cell of about 72 metal atoms, made self-consistent at the one k-point (¼, ¼, ¼). Each run begins with a rough one in PBEsol, which in a charged cell gives a BRMIX warning, as it starts from neutral atoms. Every run is a single point at a structure that r²SCAN relaxed in our DFT code, in a cell that a learned potential had quenched. A defect's structure is a minimum from a search about one site. It needn't be the lowest there, nor its charge the stable one. The cell has one defect for about 100 O, and a uniform background cancels any charge. Its O are matched to the perfect film's by the least movement, which also names any vacant site, and a distance from the defect is from the nearest of that site and its H. r²SCAN and LAK are meta-GGAs, and HSE06 is a screened hybrid. A hyperfine coupling, as ESR or ENDOR sees it, is between the cell's one unpaired electron and a nucleus, with the atoms at rest, scalar relativity and no spin–orbit coupling. It has an isotropic (Fermi contact) part and a dipolar one, and its principal values include both. The core's polarisation is included for O, and left out for the metals. The nuclear g-factors are 5.586 for ¹H, −0.758 for ¹⁷O, 1.231 for ¹¹⁵In, 1.344 for ⁶⁹Ga and 0.350 for ⁶⁷Zn, from PySCF's table. An atom's spin is that within its own sphere, so the atoms' spins add up to less than one, and H's small sphere holds only about 37% of a neutral H atom's. The spread is the share of the atoms over which the spin lies, by the participation ratio of their spins' sizes. The pattern's standard deviation is that in field of all the ESR lines together, resolved splittings included, from the couplings of all the cell's In, Ga and H, taken as those isotopes, over all directions, at a g of 2 and in a much greater field. It isn't one line's width, and where one nucleus gives most of it, ESR may see separate lines. In, Ga and Zn count as bonded to O within 2.65, 2.35 and 2.5 Å, and to H within 2.45, 2.2 and 2.25, and H to O within 1.3.", "film's_making": "The film is modelled by 8 cubic, periodic and stoichiometric cells of 168 atoms, with no surface and no hydrogen of their own. A learned potential cooled each from a melt, at 10 K/ps from 1,900 to 700 K, at no pressure. r²SCAN relaxed the cells to zero pressure, though a cube keeps a shear stress of about 1 GPa, and aged them: it put a vacancy (neutral, and +2) or a proton at each O, or a hydride beside each metal atom, relaxed, undid that and relaxed again, and kept any form that was over 0.04 eV lower with no O–O or metal–metal bond. A wider search can still find lower ones. A sputtered or ALD film isn't made so, and its structure may differ.", "known_errors": "Such a form is almost never the stable one, and many sites have none. Of about 2,100, 99% lay over the mean of the two neighbouring charges in HSE06, and a neutral H atom by 1.7 to 3.2 eV. In eight small radicals in r²SCAN, each element's largest principal values were on average within 3% of those of PySCF with all electrons. In another, whose spin lies in a p orbital of O, r²SCAN's isotropic part there was 50% too large, and HSE06's 4%. At a Zn with spin in its d shell, the core's term that is left out can exceed the isotropic coupling. In six defects' cells in r²SCAN, four k-points moved the largest isotropic coupling by at most 3%, though in three the gap closed, so a larger cell, which wasn't tried, might not hold the electron so. LAK's and HSE06's values are at r²SCAN's structure, and would differ at their own. No second code has repeated a film.", "lab_check": "Against the largest principal values at ten nuclei, of interstitial Zn in ZnSe, H in CaF₂, muonium in MgO and the radicals ZnH, GaO and InO, HSE06's median miss was 5%, with eight within 30%, which passes our bars of 15% and three quarters. r²SCAN's was 5%, and LAK's 6%. But the only Ga and In among them, in GaO and InO, were 46 and 68% too small in HSE06, 30 and 44% in r²SCAN, and 10 and 12% in LAK. We found no measured coupling of a vacancy, or in a film.", "series": "Hyperfine couplings: oxygen vacancies in amorphous In–Ga–Zn oxide (In:Ga:Zn = 1:3:2)", "cell": {"name": "cell 7, site 116", "atoms_with_no_defect": "In12 Ga36 Zn24 O96", "side_Å": 12.93, "film's_density_g/cm³": 5.48}, "charge": "+1", "metals_about_the_vacant_site_in_the_perfect_film": "In2Zn2", "atoms_within_4_Å_of_the_defect_or_described_below,_by_their_numbers_in_this_cell,_xyz_in_Å": "the vacant site: 0.00 0.00 0.00; In 4: -1.66 0.28 -1.08; Zn 63: 0.94 -1.88 -0.18; Zn 55: 0.92 1.95 -0.76; O 114: 1.42 -1.16 1.65; O 101: 1.73 1.86 1.03; In 2: -0.02 -0.05 2.76; O 85: -0.69 2.10 -1.74; O 107: -0.81 1.80 2.18; O 153: 1.89 0.61 -2.38; O 89: -0.41 -3.05 0.44; Zn 57: 3.13 0.09 0.73; O 74: -2.57 -1.68 -0.98; O 83: 2.78 -1.59 -0.64; O 98: -2.99 1.28 0.26; O 134: -1.45 -1.45 3.03; Ga 17: 0.60 3.03 2.00; Ga 18: -1.59 -3.25 -0.96; Ga 41: -2.67 2.04 1.91; O 159: -0.32 -3.19 -2.31; Ga 26: -1.65 3.55 -2.35; In 11: 2.80 2.44 -2.76", "about_this_form": ["A wider search in r²SCAN has since found a lower form at this site and charge."], "electrons": "one more than O²⁻, OH⁻, H⁻ and H₂ need", "spin's_spread": {"r²SCAN": 0.04, "LAK": 0.04, "HSE06": 0.034}, "atom_with_the_most_spin_in_its_sphere": {"r²SCAN": "In 4", "LAK": "In 4", "HSE06": "In 4"}, "nuclei,_which_are_any_H_and_the_atoms_with_the_most_spin_or_contact_density": [{"nucleus": "¹¹⁵In of atom 4", "neighbours": "O at 2.13, 2.16, 2.17 and 2.17 Å; nearest metal Ga at 3.03 Å", "from_the_defect_Å": 2.0, "in_the_perfect_film": "O at 2.08, 2.13, 2.13, 2.14 and 2.16 Å; nearest metal Ga at 2.97 Å", "moved_from_there_Å": 0.12, "spin_in_s,_p_and_d": {"r²SCAN": "0.117 0.070 0.008", "LAK": "0.125 0.075 0.005", "HSE06": "0.133 0.069 0.010"}, "isotropic_coupling_MHz": {"r²SCAN": 3622, "LAK": 3625, "HSE06": 3759}, "principal_values_MHz": {"r²SCAN": [3548, 3549, 3768], "LAK": [3544, 3550, 3780], "HSE06": [3680, 3685, 3914]}}, {"nucleus": "¹⁷O of atom 74", "neighbours_(and_how_many_O_each_metal_has)": "Ga at 1.85 Å (4 O), Ga at 1.96 Å (5 O), In at 2.17 Å (4 O)", "from_the_defect_Å": 3.23, "in_the_perfect_film": "Ga at 1.85 Å (4 O), Ga at 1.94 Å (5 O), In at 2.14 Å (5 O)", "moved_from_there_Å": 0.15, "spin_in_s,_p_and_d": {"r²SCAN": "0.007 0.083 0.000", "LAK": "0.007 0.086 0.000", "HSE06": "0.008 0.083 0.000"}, "isotropic_coupling_MHz": {"r²SCAN": -63.9, "LAK": -67.3, "HSE06": -64.5}, "principal_values_MHz": {"r²SCAN": [-47.6, -47.8, -96.4], "LAK": [-51.5, -52.3, -98.1], "HSE06": [-48.0, -48.1, -97.6]}}, {"nucleus": "¹⁷O of atom 85", "neighbours_(and_how_many_O_each_metal_has)": "Ga at 1.85 Å (4 O), Zn at 1.89 Å (4 O), In at 2.16 Å (4 O)", "from_the_defect_Å": 2.81, "in_the_perfect_film": "Ga at 1.83 Å (4 O), Zn at 1.97 Å (4 O), In at 2.13 Å (5 O)", "moved_from_there_Å": 0.02, "spin_in_s,_p_and_d": {"r²SCAN": "0.012 0.056 0.000", "LAK": "0.012 0.059 0.000", "HSE06": "0.013 0.057 0.000"}, "isotropic_coupling_MHz": {"r²SCAN": -110, "LAK": -109, "HSE06": -113}, "principal_values_MHz": {"r²SCAN": [-99, -99, -131], "LAK": [-99, -99, -130], "HSE06": [-101, -102, -136]}}, {"nucleus": "⁶⁷Zn of atom 63", "neighbours": "O at 1.88, 1.92 and 2.03 Å; nearest metal Ga at 2.85 Å", "from_the_defect_Å": 2.11, "in_the_perfect_film": "O at 1.94, 1.96, 1.97 and 2.06 Å; nearest metal Zn at 2.96 Å", "moved_from_there_Å": 0.17, "spin_in_s,_p_and_d": {"r²SCAN": "0.012 0.016 0.010", "LAK": "0.009 0.016 0.012", "HSE06": "0.012 0.017 0.008"}, "isotropic_coupling_MHz": {"r²SCAN": 52.1, "LAK": 39.4, "HSE06": 50.2}, "principal_values_MHz": {"r²SCAN": [47.0, 49.8, 59.5], "LAK": [33.6, 36.8, 47.6], "HSE06": [45.4, 47.7, 57.4]}}, {"nucleus": "⁶⁹Ga of atom 26", "neighbours": "O at 1.85, 1.86, 1.86 and 1.91 Å; nearest metal In at 3.12 Å", "from_the_defect_Å": 4.57, "in_the_perfect_film": "O at 1.83, 1.86, 1.87 and 1.91 Å; nearest metal In at 3.11 Å", "moved_from_there_Å": 0.06, "spin_in_s,_p_and_d": {"r²SCAN": "0.007 0.007 0.001", "LAK": "0.007 0.007 0.001", "HSE06": "0.007 0.008 0.001"}, "isotropic_coupling_MHz": {"r²SCAN": 141, "LAK": 131, "HSE06": 132}, "principal_values_MHz": {"r²SCAN": [136, 136, 152], "LAK": [126, 126, 143], "HSE06": [126, 127, 142]}}, {"nucleus": "¹¹⁵In of atom 11", "neighbours": "O at 2.00, 2.05, 2.06 and 2.07 Å; nearest metal Zn at 2.79 Å", "from_the_defect_Å": 4.63, "in_the_perfect_film": "O at 2.02, 2.04, 2.05 and 2.08 Å; nearest metal Zn at 2.87 Å", "moved_from_there_Å": 0.17, "spin_in_s,_p_and_d": {"r²SCAN": "0.002 0.001 0.000", "LAK": "0.001 0.001 0.000", "HSE06": "0.002 0.001 0.000"}, "isotropic_coupling_MHz": {"r²SCAN": 46.1, "LAK": 40.5, "HSE06": 40.6}, "principal_values_MHz": {"r²SCAN": [44.6, 44.8, 49.1], "LAK": [38.9, 39.1, 43.6], "HSE06": [39.1, 39.4, 43.2]}}], "ESR_pattern's_standard_deviation_mT": {"whole": {"r²SCAN": 371.8, "LAK": 372.2, "HSE06": 386.0}, "without_the_nucleus_that_adds_most": {"r²SCAN": 7.8, "LAK": 6.9, "HSE06": 7.0}}, "run_times": ["r²SCAN single point with spin, and hyperfine couplings, in VASP (167 atoms): 2,199 s on 16 vCPUs (AMD EPYC).", "LAK single point with spin, and hyperfine couplings, in VASP (167 atoms): 3,185 s on 16 vCPUs (AMD EPYC).", "HSE06 single point with spin, and hyperfine couplings, in VASP (167 atoms): 4,688 s on 32 vCPUs (AMD EPYC)."]}